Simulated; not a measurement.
{"formula": "C10H12Cl2N2Si", "space_group": "C2/c", "property": "band gap", "method": {"name": "HSE06, without phonons or spin–orbit coupling, but for the values that name the coupling", "program": "dft", "known_error": "In our tests on crystals of molecules or rare-gas atoms, HSE06's gap was 2 to 4.6 eV narrower than our G₀W₀'s and 3.8 narrower than one measured band gap, though 0.3 above one edge of absorption."}, "notes": ["Coordinates of k are in the reciprocal axes of the conventional cell."], "values": {"band_gap_eV": 4.57, "gap_type": "indirect, but nearly direct", "valence_top_at": "zone-boundary point k = (1, 0, 0)", "conduction_bottom_at": "Γ", "least_direct_gap_eV": 4.58, "least_direct_gap_at": "zone-boundary point k = (1, 0, 0)", "band_gap_with_spin_orbit_eV": 4.57}, "structure": {"cell": {"a": 15.176, "b": 6.177, "c": 14.124, "beta": 119.93}, "sites": [["N", "8f", 0.1809, 0.1218, 0.0725], ["H", "8f", 0.0428, 0.1322, 0.7106], ["H", "8f", 0.0655, 0.3388, 0.574], ["H", "8f", 0.1085, 0.2527, 0.2538], ["H", "8f", 0.1583, 0.1667, 0.4895], ["H", "8f", 0.1981, 0.4002, 0.1599], ["H", "8f", 0.2111, 0.072, 0.9183], ["Si", "4c", 0.25, 0.25, 0], ["C", "8f", 0.0812, 0.0577, 0.6718], ["C", "8f", 0.095, 0.176, 0.5967], ["C", "8f", 0.1178, 0.1533, 0.1961], ["C", "8f", 0.1456, 0.0813, 0.5487], ["C", "8f", 0.1674, 0.2374, 0.1446], ["Cl", "8f", 0.108, 0.4513, 0.8912]], "relaxed_in": "r²SCAN+rVV10", "starting_structure": "a measured one from the Crystallography Open Database"}, "ground_state": {"method": "r²SCAN+rVV10", "program": "dft", "energy_above_hull_meV_per_atom": 236, "band_gap_eV": 3.64, "magnetic_order": "none"}, "notes_on_the_results": {"notes": ["Spin–orbit coupling doesn't change the gap in r²SCAN on this structure, and so is taken not to change HSE06's."]}, "run_times": {"this_property": ["HSE06 single point with band energies (54 atoms, 12 k-points, bands at 7 k-points): 81 s on 16 vCPUs (Intel Xeon).", "r²SCAN single point, 2 runs (54 atoms): 4 s (24 k-points) and 7 s (80 k-points) on 16 vCPUs (AMD EPYC).", "r²SCAN single point with band energies, 2 runs (54 atoms, 24 k-points): 9 s (bands at 64 k-points) and 9 s (bands at 47 k-points) on 16 vCPUs (AMD EPYC).", "r²SCAN+SOC single point with band energies (54 atoms, 24 k-points, with a search for the band edges over many further k-points): 47 s on 16 vCPUs (Intel Xeon).", "Together these used 42 vCPU-minutes.", "Of these, the runs added for a study of the band edges with spin–orbit coupling (methods run: r²SCAN, r²SCAN+SOC) used 20 vCPU-minutes.", "A calculation may also rest on runs that weren't added for it."]}}